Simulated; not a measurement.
{"title": "Ligand's swap with surface hydrogen, on Si(100)-(2×1), with one H on each dimer atom: Zr(NEtMe)₄ swaps NEtMe for the hydrogen of Si–H", "sort": "ligand's swap with surface hydrogen", "process": "Steps of this sort occur in area-selective deposition. These molecules and this surface are one of many combinations that were calculated for comparison, and need not be a working process.", "equation": "Si–H* + Zr(NEtMe)₄ → Si–NEtMe* + ZrH(NEtMe)₃", "notation": "A star marks what is bound to the surface. NEtMe is ethylmethylamido.", "surface": "Si(100)-(2×1), with one H on each dimer atom", "molecules": ["Zr(NEtMe)₄, tetrakis(ethylmethylamido)zirconium (TEMAZ)"], "series": [{"series": "on Si(100)-(2×1), with one H on each dimer atom: M(NEtMe)₄ swaps NEtMe for the hydrogen of Si–H", "what_changes": "the central atom M", "here": "Zr"}, {"series": "on Si(100)-(2×1), with one H on each dimer atom: ZrL₄ swaps L for the hydrogen of Si–H", "what_changes": "the ligand L", "here": "NEtMe"}], "method": {"slab": "The slab was cut from the bulk crystal, with 7 atomic layers and an H-capped back. The lowest 2 layers and their H are held. The cell has r²SCAN+rVV10's own lattice constants. This is the flat monohydride, whereas a wafer that was last cleaned in HF is rougher and richer in H. For this record DFT relaxed all but the 32 held atoms of the slab's 80 (Si₅₆H₂₄), in a periodic cell of 10.87 by 10.87 Å at 90° (1.18 nm²) that is 32.5 Å high. Any DFT that went into making the slab beforehand, as for its lattice constants, was done in our DFT code, another plane-wave PAW code.", "dft": "Plane-wave PAW DFT in VASP 6.6.1, with a cutoff of 500 eV, a 2×2 mesh of k-points shifted from Γ by 0.5 and 0.5 of a step, Gaussian smearing of 0.01 eV and a dipole correction. Each gas is one molecule in a box, at the same cutoff. The PAW datasets are VASP's C_GW_new, H_GW, N_GW_new, Si and Zr_sv_GW, whose projectors are applied in real space on slabs. Structures were converged on r²SCAN+rVV10's own forces, to 0.03 eV/Å unless a doubt says otherwise, by our optimiser, in which a learned potential only chooses the next point. Each energy is then a single point from a fresh start, with its total moment held at a whole number. Where a closed shell on a slab had orbitals that polarise easily, or a narrow gap, a start with opposed moments was tried too, and a triplet if that won, if the gap was narrow or, in r²SCAN+rVV10, if one atom had filled and empty levels close together. A molecule with a small gap was tried at other total moments. Other methods began from r²SCAN+rVV10's moments, and on a slab kept an open shell's total. The lowest state is given, and that search can miss a lower one. The values in HSE06-D3(BJ), rev-vdW-DF2 and RPBE are such single points on r²SCAN+rVV10's structures, and not those methods' own minima or saddles. RPBE has no dispersion term, so can put a state that dispersion binds, as it does a large adsorbed molecule, far too high. Short launches in RPBE start each run, seed its spins, and print the charges of r²SCAN+rVV10's orbitals, which they then hold still. Their energies and forces, of which VASP can warn, aren't used.", "search": "Paths were searched with the potential PET-MAD (PET-MAD-S 1.6, learned from r²SCAN without spin), with D3(BJ) added. From 2 choices of reacting atoms it relaxed 224 poses with the bonds half made, tried to climb from 44 of them to saddles, and drove the bonds from 20 other starts, and found 11 paths, repeats included. A second learned potential made 155 further searches for saddles and relaxed 200 poses of the adsorbed gas. 9 of the lowest paths were then tried in DFT. The record gives one that runs downhill from the gas if there is one, and otherwise the lowest, preferring those without side reactions. Each saddle has a negative curvature in DFT, and was followed down on both sides. A lower path, or another reaction altogether, may exist. Any barrier between the gas and the path's start wasn't searched for in DFT.", "clusters": "A value “on a cluster” is the slab's in HSE06-D3(BJ), plus the named method's less HSE06-D3(BJ)'s on C12H42N4Si4Zr, which is cut from each structure around the reacting atoms, with H on its 8 cut bonds. A gas is its own cluster. Those runs are PySCF's, all-electron and scalar-relativistic (X2C), with density fitting and no counterpoise correction. The functionals are in x2c-TZVPPall with added diffuse functions, and the VV10 and rVV10 terms are evaluated on densities that were converged without them. Whatever the cluster leaves out, such as most of a molecule's binding by dispersion, stays the hybrid's. As a test of the cut, the change from r²SCAN+rVV10 to HSE06-D3(BJ) in the reaction energy differs by 0.04 eV between cluster and slab, or 9% of that value. In six other cases, ωB97M-V's values on a cluster lay a mean 0.07 eV (6%) from its values on the whole slab in our DFT code, mostly binding more, and 0.19 eV (25%) for one adsorption.", "zero_point_terms": "They are harmonic, from the vibrations of 18 atoms at and around the reacting bonds, with all the others held. Each is for r²SCAN+rVV10's own states, and needn't suit a method whose value is between others. None is given for a value whose free molecule isn't wholly among those atoms. DFT's are from central differences of 0.03 Å, which soften the turning of an X–H, so that a free H₂'s or HF's reads up to about 200i cm⁻¹. "}, "known_errors": ["This sort of step hasn't been checked against measurements. Where 17 of our saddles' energies from the gas were set against experiments, mostly for small molecules on silicon and metals, r²SCAN+rVV10 was off by 0.38 eV on average (70% of their mean size), and too low in 16. On the same structures the error was 0.30 eV (55%) in rev-vdW-DF2, 0.28 eV (51%) in RPBE. These checks, and any counts of repeated searches, are from calculations in our DFT code, another code. On our DFT code's structures for 81 cases, VASP's barriers and energies differed from that code's by a mean 0.016 eV in r²SCAN+rVV10 (1.4% of their mean size), by 0.009 eV or less in HSE06-D3(BJ) and RPBE (under 1%), and by 0.031 eV in rev-vdW-DF2 (3%). In the 38 quickest of 64 cases that were repeated whole, r²SCAN+rVV10's values differed by a median 0.013 eV (1%). But three of those searches ended with another path or site, and had values up to fourfold, or 1.5 eV, apart.", "In 97 random steps of this kind, searched with one potential, a second search with twice the tries found a path more than 0.1 eV lower, or one with no barrier, in 16, where barriers averaged 0.9 eV. Three slower ones hadn't ended, and neither search can find a mechanism that wasn't among its routes.", "In our DFT code, a finer k-mesh moved barriers and reaction energies by under 0.01 eV on average (under 1%), and by 0.17 eV at most.", "Energies are electronic ones, extrapolated to no smearing, with no zero-point, thermal or entropy terms and no spin–orbit coupling. They hold for this slab and coverage, and the slab's size wasn't varied for this case."], "doubts": ["Some of these results are doubtful; see the notes after them."], "reacting_bonds": {"site_and_mechanism": "at a SiH bonded to three Si", "bonds_to_form": ["Si55–N84", "Zr81–H79"], "bonds_to_break": ["Si55–H79"], "bonds_free_to_break_or_stay": ["Zr81–N84"]}, "outcome": "One saddle was found on the path. The path's largest rise is from the adsorbed complex to the products apart.", "values": [{"quantity": "barrier, for a part of the step", "definition": "The energy of the saddle less that of the adsorbed complex. The path itself starts 0.11 eV above the latter, and no barrier between those two was calculated.", "eV": {"r²SCAN+rVV10": 0.91, "HSE06-D3(BJ)": 0.92, "rev-vdW-DF2": 0.86, "RPBE": 1.43, "ωB97M-V on a cluster": 0.93}, "agreement": "The slab's 3 methods with dispersion span 0.06 eV, or 7% of r²SCAN+rVV10's value.", "zero_point_term_to_add_eV": {"r²SCAN+rVV10": -0.01}}, {"quantity": "saddle's energy from the gas, for a part of the step", "definition": "The energy of the saddle less that of the reactants apart. It's negative where the saddle lies below the gas's level.", "eV": {"r²SCAN+rVV10": 0.04, "HSE06-D3(BJ)": -0.11, "rev-vdW-DF2": -0.02, "RPBE": 2.07, "ωB97M-V on a cluster": -0.04}, "agreement": "The slab's 3 methods with dispersion disagree on the sign, and span 0.15 eV. RPBE, without dispersion, has the same sign as r²SCAN+rVV10. ωB97M-V on a cluster has the opposite sign to r²SCAN+rVV10."}, {"quantity": "reverse barrier, for a part of the step", "definition": "The energy of the saddle less that of the path's end.", "eV": {"r²SCAN+rVV10": 0.56, "HSE06-D3(BJ)": 0.65, "rev-vdW-DF2": 0.51, "RPBE": 0.13, "ωB97M-V on a cluster": 0.78}, "agreement": "The slab's 3 methods with dispersion span 0.14 eV, or 25% of r²SCAN+rVV10's value.", "zero_point_term_to_add_eV": {"r²SCAN+rVV10": -0.02}}, {"quantity": "largest rise", "definition": "Each method's own largest rise from one state to a later one, between the reactants and the products, among the states that it calculated. In r²SCAN+rVV10 it's from the adsorbed complex to the products apart.", "eV": {"r²SCAN+rVV10": 1.3, "HSE06-D3(BJ)": 1.37, "rev-vdW-DF2": 1.26, "RPBE": 2.07, "ωB97M-V on a cluster": 1.29}, "agreement": "The slab's 3 methods with dispersion span 0.11 eV, or 8% of r²SCAN+rVV10's value."}, {"quantity": "adsorption energy", "definition": "The energy of the adsorbed complex less that of the reactants apart. It's negative where the gas binds, before it reacts. Only places near the reacting sites were searched.", "eV": {"r²SCAN+rVV10": -0.87, "HSE06-D3(BJ)": -1.02, "rev-vdW-DF2": -0.88, "RPBE": 0.65, "ωB97M-V on a cluster": -0.97}, "agreement": "The slab's 3 methods with dispersion agree on the sign, and span 0.15 eV, or 17% of r²SCAN+rVV10's value. RPBE, without dispersion, has the opposite sign to r²SCAN+rVV10."}, {"quantity": "reaction energy", "definition": "The energy of the products apart less that of the reactants apart. It's negative where the step releases energy. The surface after was relaxed from this path's end, and may not be in its lowest form.", "eV": {"r²SCAN+rVV10": 0.43, "HSE06-D3(BJ)": 0.35, "rev-vdW-DF2": 0.39, "RPBE": 0.8, "ωB97M-V on a cluster": 0.32}, "agreement": "The slab's 3 methods with dispersion agree on the sign, and span 0.08 eV, or 19% of r²SCAN+rVV10's value. RPBE, without dispersion, has the same sign as r²SCAN+rVV10."}, {"quantity": "reaction energy before anything leaves", "definition": "The energy of the path's end less that of the reactants apart.", "eV": {"r²SCAN+rVV10": -0.52, "HSE06-D3(BJ)": -0.76, "rev-vdW-DF2": -0.52, "RPBE": 1.94, "ωB97M-V on a cluster": -0.81}, "agreement": "The slab's 3 methods with dispersion agree on the sign, and span 0.24 eV, or 46% of r²SCAN+rVV10's value. RPBE, without dispersion, has the opposite sign to r²SCAN+rVV10."}, {"quantity": "desorption energy of what leaves", "definition": "The energy of the products apart less that of the path's end. It includes the surface's relaxation afterwards, and no barrier to it was searched for.", "eV": {"r²SCAN+rVV10": 0.95, "HSE06-D3(BJ)": 1.1, "rev-vdW-DF2": 0.91, "RPBE": -1.15, "ωB97M-V on a cluster": 1.14}, "agreement": "The slab's 3 methods with dispersion agree on the sign, and span 0.19 eV, or 20% of r²SCAN+rVV10's value. RPBE, without dispersion, has the opposite sign to r²SCAN+rVV10."}], "notes": ["Where two minima follow each other on the path, the saddle between them wasn't located. They can differ in conformation or in bonding.", "A separate search over sites and conformers found no product of this equation alone that lies more than 0.05 eV below this path's.", "No rate is given, since the barrier or the vibrations that were calculated don't support one.", "HSE06-D3(BJ)'s exact exchange is on VASP's coarser grid (PRECFOCK = Fast). "], "states": {"about": "All of these are r²SCAN+rVV10's, unless a key names another method. An atom's number is its place in the cell, and a bonded neighbour is any atom within about 1.3 times the sum of the covalent radii, which at a saddle can be a mere contact. Energies count from the surface before the step, with any arriving gas far away. An imaginary wavenumber is from DFT's curvature along a direction that the optimiser's model gave, so its size is roughly a lower limit. Stiff vibrations are the harmonic ones above 1300 cm⁻¹, of the atoms around the reacting bonds alone. A slab's gap and edges are those of the whole thin slab at its k-points, surface states and underside included, so they aren't the material's own. Those points omit Γ, so they can overstate even the slab's gap, and serve only to compare states. Where a molecule has no bound empty level, its LUMO is a state of its box. The dipole is the whole cell's, and is positive where its positive end is on top. Bader's charges are left out where their basins were doubtful, and on a slab with covalent bonds between like atoms, where their signs can mislead. Hirshfeld's are on another scale, and are usually several times smaller. ", "in_order": [{"state": "the surface before the step", "is": "a minimum", "lengths_Å": {"Si55–H79": 1.49}, "stiff_vibrations_per_cm": [2154, 2161], "bonded_neighbours_Å": {"Si55": "H79 1.49, Si47 2.35, Si42 2.36, Si54 2.41", "H79": "Si55 1.49"}, "hirshfeld_charges_e": {"Si55": 0.07, "H79": -0.07}, "gap_eV": {"r²SCAN+rVV10": 1.69, "HSE06-D3(BJ)": 2.12}, "band_edges_from_the_vacuum_eV": {"r²SCAN+rVV10": {"highest_filled": -5.25, "lowest_empty": -3.56}, "HSE06-D3(BJ)": {"highest_filled": -5.51, "lowest_empty": -3.39}}, "dipole_e_Å": 0.04}, {"state": "the arriving gas", "is": "a molecule of ZrC₁₂H₃₂N₄", "lengths_Å": {"Zr81–N84": 2.06}, "bonded_neighbours_Å": {"Zr81": "N96 2.05, N84 2.06, N120 2.07, N108 2.08, C97 2.88", "N84": "C85 1.45, C83 1.45, Zr81 2.06"}, "hirshfeld_charges_e": {"N84": -0.27}, "homo_lumo_gap_eV": {"r²SCAN+rVV10": 3.93, "HSE06-D3(BJ)": 4.72}}, {"state": "the adsorbed complex", "is": "a minimum off the path, the lowest that was found with the gas whole, which may lie at another site", "energy_eV": -0.87, "lengths_Å": {"Zr81–N84": 2.06, "H89–Si50": 3.07, "H113–H76": 2.29}, "bonded_neighbours_Å": {"Si50": "H74 1.49, Si41 2.35, Si42 2.36, Si53 2.40", "H76": "Si52 1.49", "Zr81": "N108 2.06, N84 2.06, N96 2.06, N120 2.07, C109 2.83", "N84": "C85 1.45, C83 1.45, Zr81 2.06", "H89": "C83 1.11", "H113": "C107 1.11"}, "hirshfeld_charges_e": {"Si50": 0.07, "H76": -0.06, "N84": -0.26, "H89": 0.01, "H113": 0.02}, "gap_eV": {"r²SCAN+rVV10": 1.31, "HSE06-D3(BJ)": 2.05}, "dipole_e_Å": 0.19}, {"state": "the path's start", "is": "a minimum", "energy_eV": -0.76, "lengths_Å": {"Si55–N84": 4.04, "Zr81–H79": 3.5, "Si55–H79": 1.5, "Zr81–N84": 2.07}}, {"state": "intermediate 1", "is": "a minimum", "energy_eV": -0.78, "lengths_Å": {"Si55–N84": 3.89, "Zr81–H79": 3.24, "Si55–H79": 1.49, "Zr81–N84": 2.07}}, {"state": "the saddle", "is": "a saddle", "energy_eV": 0.04, "lengths_Å": {"Si55–N84": 2.44, "Zr81–H79": 2.22, "Si55–H79": 1.51, "Zr81–N84": 2.19}, "angles_deg": {"H79–Si55–N84": 69, "Zr81–N84–Si55": 91, "Si55–H79–Zr81": 124, "N84–Zr81–H79": 65}, "bonded_neighbours_Å": {"Si55": "H79 1.51, Si42 2.41, Si54 2.41, Si47 2.44, Zr81 3.31", "H79": "Si55 1.51, Zr81 2.22", "Zr81": "N96 2.06, N120 2.06, N108 2.08, N84 2.19, H79 2.22, C83 2.81, Si55 3.31", "N84": "C85 1.46, C83 1.47, Zr81 2.19"}, "hirshfeld_charges_e": {"Si55": 0.1, "H79": -0.1, "N84": -0.23}, "gap_eV": {"r²SCAN+rVV10": 1.52, "HSE06-D3(BJ)": 1.98}, "dipole_e_Å": 0.5}, {"state": "intermediate 2", "is": "a minimum", "energy_eV": -0.38, "lengths_Å": {"Si55–N84": 1.86, "Zr81–H79": 2.09, "Si55–H79": 1.71, "Zr81–N84": 2.38}}, {"state": "the path's end", "is": "a minimum", "energy_eV": -0.52, "lengths_Å": {"Si55–N84": 1.8, "Zr81–H79": 1.94, "Si55–H79": 2.68, "Zr81–N84": 2.72}, "bonded_neighbours_Å": {"Si55": "N84 1.80, Si47 2.37, Si42 2.39, Si54 2.40", "H79": "Zr81 1.94", "Zr81": "H79 1.94, N96 2.05, N108 2.06, N120 2.07, N84 2.72", "N84": "C85 1.48, C83 1.49, Si55 1.80, Zr81 2.72"}, "hirshfeld_charges_e": {"Si55": 0.15, "H79": -0.2, "N84": -0.17}, "gap_eV": {"r²SCAN+rVV10": 1.48, "HSE06-D3(BJ)": 2.11}, "dipole_e_Å": 0.46}, {"state": "the surface after the step", "is": "a minimum", "lengths_Å": {"Si55–N84": 1.73}, "bonded_neighbours_Å": {"Si55": "N84 1.73, Si47 2.38, Si42 2.39, Si54 2.42", "N84": "C85 1.45, C83 1.46, Si55 1.73"}, "hirshfeld_charges_e": {"Si55": 0.15, "N84": -0.18}, "gap_eV": {"r²SCAN+rVV10": 1.55, "HSE06-D3(BJ)": 2.01}, "band_edges_from_the_vacuum_eV": {"r²SCAN+rVV10": {"highest_filled": -4.79, "lowest_empty": -3.24}, "HSE06-D3(BJ)": {"highest_filled": -5.11, "lowest_empty": -3.09}}, "dipole_e_Å": 0.26}, {"state": "the leaving gas", "is": "a molecule of ZrC₉H₂₅N₃", "lengths_Å": {"Zr81–H79": 1.91}, "stiff_vibrations_per_cm": [1532], "bonded_neighbours_Å": {"H79": "Zr81 1.91", "Zr81": "H79 1.91, N120 2.03, N108 2.04, N96 2.06, C109 2.81, C121 2.89"}, "hirshfeld_charges_e": {"H79": -0.29}, "homo_lumo_gap_eV": {"r²SCAN+rVV10": 4.06, "HSE06-D3(BJ)": 4.9}}]}, "structures": {"about": "Positions in Å of the reacting groups and the atoms that hold them, with the vacuum along +z. The slab is periodic in its plane, so two bonded atoms may be printed a cell apart. The minima and saddles are r²SCAN+rVV10's.", "the path's start": "Si42 6.87 9.45 13.73; Si47 9.59 12.15 13.73; Si54 10.37 8.64 14.93; Si55 8.67 10.35 14.96; H79 8.32 10.71 16.37; Zr81 8.42 12.00 19.62; C82 4.66 11.14 18.61; C83 5.98 11.06 17.84; N84 7.11 10.70 18.67; C85 7.19 9.29 18.98; H86 4.38 10.17 19.03; H87 4.74 11.85 19.43; H88 3.85 11.46 17.96; H89 6.18 12.04 17.39; H90 5.88 10.35 17.00; H91 8.00 9.10 19.70; H92 6.27 8.89 19.42; H93 7.41 8.69 18.08; C94 6.05 15.53 18.83; C95 7.38 15.11 19.46; N96 7.92 13.88 18.95; C97 8.38 13.96 17.57; H98 5.30 14.74 18.96; H99 6.15 15.72 17.76; H100 5.67 16.44 19.30; H101 8.11 15.93 19.33; H102 7.24 15.00 20.55; H103 7.57 14.14 16.85; H104 8.84 13.00 17.27; H105 9.14 14.74 17.43; C106 5.85 11.05 22.37; C107 6.75 12.21 21.95; N108 8.12 11.84 21.65; C109 8.88 11.39 22.79; H110 6.18 10.60 23.30; H111 5.85 10.27 21.59; H112 4.82 11.39 22.51; H113 6.31 12.67 21.05; H114 6.72 12.99 22.72; H115 9.92 11.20 22.49; H116 8.49 10.46 23.23; H117 8.90 12.15 23.59; C118 12.43 12.22 20.37; C119 11.35 12.54 19.35; N120 10.36 11.49 19.16; C121 10.86 10.35 18.43; H122 13.15 13.04 20.45; H123 12.99 11.32 20.09; H124 11.99 12.05 21.36; H125 11.83 12.78 18.38; H126 10.83 13.46 19.66; H127 11.70 9.84 18.93; H128 11.22 10.64 17.43; H129 10.06 9.61 18.29", "the saddle": "Si42 6.87 9.48 13.84; Si47 9.56 12.05 13.69; Si54 10.41 8.66 14.97; Si55 8.69 10.32 15.18; H79 8.80 11.41 16.23; Zr81 9.01 11.01 18.40; C82 5.55 9.69 18.48; C83 6.50 10.21 17.42; N84 7.81 9.54 17.31; C85 7.89 8.18 17.83; H86 5.18 8.70 18.23; H87 6.04 9.65 19.45; H88 4.68 10.36 18.55; H89 6.68 11.30 17.62; H90 5.99 10.23 16.44; H91 7.90 8.14 18.94; H92 7.06 7.54 17.50; H93 8.81 7.71 17.47; C94 8.81 14.98 19.73; C95 9.59 13.85 19.07; N96 8.81 13.04 18.13; C97 8.18 13.82 17.11; H98 7.90 14.62 20.21; H99 8.53 15.75 19.01; H100 9.43 15.46 20.50; H101 10.46 14.28 18.55; H102 9.99 13.19 19.85; H103 7.39 14.48 17.50; H104 7.71 13.18 16.36; H105 8.91 14.46 16.59; C106 6.28 11.24 21.86; C107 7.39 11.80 20.97; N108 8.24 10.81 20.33; C109 8.82 9.87 21.27; H110 6.69 10.72 22.74; H111 5.64 10.53 21.32; H112 5.65 12.05 22.23; H113 6.94 12.42 20.19; H114 8.01 12.48 21.59; H115 9.57 9.24 20.77; H116 8.08 9.20 21.71; H117 9.34 10.39 22.10; C118 12.49 11.58 20.34; C119 12.09 11.44 18.88; N120 11.00 10.50 18.65; C121 11.40 9.12 18.86; H122 13.26 12.35 20.45; H123 12.90 10.66 20.75; H124 11.63 11.87 20.96; H125 12.97 11.12 18.29; H126 11.80 12.42 18.48; H127 11.74 8.94 19.89; H128 12.22 8.84 18.18; H129 10.57 8.43 18.67", "the path's end": "Si42 6.90 9.46 13.74; Si47 9.58 12.14 13.78; Si54 10.40 8.63 14.93; Si55 8.71 10.33 15.04; H79 10.96 10.78 16.43; Zr81 10.44 11.64 18.08; C82 5.74 10.99 16.86; C83 7.13 11.58 16.97; N84 8.28 10.66 16.76; C85 8.07 9.39 17.49; H86 5.54 10.56 15.87; H87 5.56 10.20 17.60; H88 5.01 11.77 17.03; H89 7.25 12.03 17.97; H90 7.24 12.40 16.25; H91 7.84 9.60 18.54; H92 7.25 8.79 17.06; H93 8.98 8.79 17.46; C94 8.37 14.13 20.49; C95 9.65 13.98 19.68; N96 9.45 13.43 18.35; C97 8.83 14.37 17.45; H98 7.87 13.16 20.60; H99 7.67 14.82 20.01; H100 8.58 14.52 21.49; H101 10.16 14.96 19.60; H102 10.35 13.33 20.22; H103 7.79 14.60 17.72; H104 8.81 13.98 16.42; H105 9.39 15.32 17.43; C106 8.42 9.87 21.38; C107 9.74 10.55 21.03; N108 10.16 10.35 19.65; C109 10.70 9.03 19.41; H110 8.45 8.80 21.21; H111 7.60 10.28 20.78; H112 8.17 10.04 22.44; H113 9.64 11.63 21.21; H114 10.53 10.19 21.71; H115 11.12 8.96 18.39; H116 9.95 8.23 19.48; H117 11.51 8.78 20.11; C118 13.56 14.24 19.58; C119 12.93 13.60 18.34; N120 12.35 12.29 18.56; C121 13.32 11.34 19.08; H122 13.91 15.25 19.34; H123 14.42 13.67 19.94; H124 12.83 14.31 20.39; H125 13.70 13.55 17.54; H126 12.14 14.27 17.96; H127 13.53 11.48 20.15; H128 14.28 11.42 18.54; H129 12.97 10.31 18.95"}, "notes_on_the_results": {"doubts": ["Si55–H79 parted between intermediate 2 and the path's end, where no saddle was located, so the saddles given are those of other parts of the step.", "In the saddle the molecule comes within 2.7 Å of its periodic image, so the values are those of a crowded layer."]}, "run_times": ["search for the step's paths with the learned potential PET-MAD and D3(BJ) (129 atoms): 7,528 s on 16 vCPUs (AMD EPYC).", "first guesses at the step's saddles with the learned potential PET-MAD and D3(BJ) (129 atoms): 665 s on 16 vCPUs (AMD EPYC).", "searches for saddles and their ends with a learned potential, and not DFT, 3 runs (129 atoms): 18 to 484 s each on one shared H100.", "relaxations with a learned potential, and not DFT, 2 runs (91 to 129 atoms): 19 to 35 s each on one shared H100.", "checks of the proposed structures with the learned potential PET-MAD and D3(BJ), 2 runs (129 atoms): 289 to 2,778 s each on 8 vCPUs (AMD EPYC).", "search for the lowest product with the learned potential PET-MAD and D3(BJ) (129 atoms): 559 s on 16 vCPUs (Intel Xeon).", "single points of a molecule or a capped cluster in HSE06-D3(BJ), ωB97M-V, r²SCAN+rVV10, in a triple-zeta basis, in PySCF, 2 runs (14 to 25 atoms): 81 to 184 s each on 8 vCPUs (AMD EPYC).", "single points of a molecule or a capped cluster in HSE06-D3(BJ), ωB97M-V, r²SCAN+rVV10, in a triple-zeta basis, in PySCF, 2 runs (38 to 49 atoms): 418 to 666 s each on 16 vCPUs (AMD EPYC, Intel Xeon).", "single points of a molecule or a capped cluster in HSE06-D3(BJ), ωB97M-V, r²SCAN+rVV10, in a triple-zeta basis, in PySCF, in which at least one calculation stopped for want of memory, 3 runs (63 atoms): 330 to 376 s each on 32 vCPUs (AMD EPYC).", "single points of a molecule or a capped cluster in HSE06-D3(BJ), ωB97M-V, r²SCAN+rVV10, in a triple-zeta basis, in PySCF, 3 runs (63 atoms): 1,040 to 1,223 s each on 60 vCPUs (Intel Xeon)."]}